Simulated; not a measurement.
{"material": "bilayer NbCrSe₅", "family": "van der Waals bilayers", "design": {"layer": "NbCrSe5"}, "joint": "bilayer NbCrSe₅", "method": "Two layers in vacuum, at 0 K, with their atoms and lattice relaxed in r²SCAN+rVV10 (PAW, 500 eV, and 700 eV for the lattice). They are also pressed up to 1.2 Å closer and relaxed again, and the lower minimum is kept. Stiffnesses are those between the layers' centres of mass, with each plane of atoms free to move as a whole, and that for shear is the mean of two directions. The parted layers keep the joint's lattice. Where a crystal has two unlike gaps that alternate, only one is calculated. Band gaps are found on a k-mesh, where any spin–orbit shift is r²SCAN's, and any shift to HSE06 is interpolated from a mesh that may be coarser. Energies and forces have no spin–orbit coupling or dipole correction. No other stacking, magnetic order or charge-density wave is sought.", "check_against_measurements": {"summary": "Against the shear modes of few-layer graphene, hBN and 18 stacks of chalcogenides, measured by Raman scattering or pump and probe, the mean shear stiffness was 38% off in a change between two of them, and it met the check's bar only without Bi₂Te₃ (Zhao et al., 2014), which had been set aside beforehand. It was too low in every case, and by 26 to 62% in the tellurides, among them MnBi₂Te₄ (Bartram et al., 2022), the only magnet or ternary, and one crystal's softer direction was threefold off (Froehlicher et al., 2017). Against breathing modes the normal stiffness was too low in 17 of 20 crystals, and most of its error is from Bi₂Te₃ and MnBi₂Te₄, whose measurements others contradict. The gap was 0.15 Å wider on average than 26 bulk crystals' (Crystallography Open Database), or 0.08 Å without the four whose outermost atoms are pnictogens. The work of separation missed its bar, and at 0.19 J/m² off in a change did no better than predicting none.", "properties": {"shear stiffness": {"bar": "met", "least_change_taken_as_resolved": "40%"}, "normal stiffness": {"bar": "missed, with an error in a change of 76% on all 20 crystals, against a bar of 28%, and 104% for predicting no change", "least_change_taken_as_resolved": "80%"}, "gap between the layers": {"bar": "missed, with an error in a change of 0.33 Å, against a bar of 0.15, and 0.64 for predicting no change", "least_change_taken_as_resolved": "0.35 Å"}}, "failed": {"work of separation": "an error in a change of 0.19 J/m², against a bar of 0.10 and 0.19 for predicting no change"}}, "caution": "Some of these results are doubtful; see the notes after them.", "start": "The layers began as they lie in a library's structure of the crystal, in space group 11, which a learned potential had relaxed. Their gap began at 0.57 Å. Once relaxed, they were pressed 1.2 Å closer and relaxed again, which led to the same energy, within 0.002 J/m².", "spins": "The spins began parallel. In one layer as it began, they lower the cell's energy by 3.67 eV. The cell's moment is 11.34 μB.", "k_mesh": [15, 6], "values": {"normal_stiffness_GPa_per_nm": 54.8, "breathing_mode_per_cm": 26.1, "breathing_mode_share_of_rigid_motion": 0.75, "shear_stiffness_GPa_per_nm": 35.3, "shear_modes_per_cm": [17.0, 21.2], "gap_between_outermost_nuclei_angstrom": 0.437, "nearest_atoms": "Se–Se", "nearest_distance_angstrom": 3.16, "work_of_separation_J_per_m2": 0.435, "rigid_pull_angstrom_and_J_per_m2": [[-0.358, 0.0604], [-0.178, 0.0126], [0.002, 0.0], [0.182, 0.0096], [0.362, 0.0328], [0.542, 0.0635], [0.722, 0.0976], [0.902, 0.1326], [1.082, 0.1666]], "one_layer_as_it_lies_in_the_joint": {"method": "r²SCAN+rVV10 without spin–orbit coupling", "band_gap_eV": 0}, "bilayer": {"method": "r²SCAN+rVV10, as HSE06 gave no result, without spin–orbit coupling", "band_gap_eV": 0}}, "structure_before_relaxing": {"lattice_angstrom": [[3.5595, 0.0, 0.0], [0.0, 10.5319, 0.0], [0.0, 0.0, 30.24]], "symbols": ["Nb", "Se", "Se", "Se", "Se", "Se", "Cr", "Nb", "Cr", "Se", "Se", "Se", "Se", "Se", "Nb", "Se", "Se", "Se", "Se", "Se", "Cr", "Nb", "Cr", "Se", "Se", "Se", "Se", "Se"], "positions_angstrom": [[2.67, 2.708, 12.861], [2.67, 10.52, 13.218], [2.67, 4.542, 10.783], [0.89, 1.86, 11.083], [0.89, 4.521, 13.72], [0.89, 2.442, 14.835], [0.89, 9.879, 11.531], [0.89, 3.694, 9.005], [2.67, 7.055, 10.335], [0.89, 7.463, 12.074], [2.67, 9.471, 9.791], [2.67, 3.961, 7.03], [2.67, 1.881, 8.146], [0.89, 6.414, 8.647], [2.67, 6.838, 21.235], [2.67, 4.118, 21.593], [2.67, 8.672, 19.157], [0.89, 5.99, 19.457], [0.89, 8.651, 22.094], [0.89, 6.571, 23.21], [0.89, 3.477, 19.905], [0.89, 7.824, 17.379], [2.67, 0.652, 18.709], [0.89, 1.06, 20.449], [2.67, 3.069, 18.166], [2.67, 8.09, 15.405], [2.67, 6.011, 16.52], [0.89, 0.011, 17.022]], "layer": [0, 0, 0, 0, 0, 0, 0, 0, 0, 0, 0, 0, 0, 0, 1, 1, 1, 1, 1, 1, 1, 1, 1, 1, 1, 1, 1, 1]}, "structure": {"lattice_angstrom": [[3.5238, 0.0, 0.0], [0.0, 10.3874, 0.0], [0.0, 0.0, 30.24]], "symbols": ["Nb", "Se", "Se", "Se", "Se", "Se", "Cr", "Nb", "Cr", "Se", "Se", "Se", "Se", "Se", "Nb", "Se", "Se", "Se", "Se", "Se", "Cr", "Nb", "Cr", "Se", "Se", "Se", "Se", "Se"], "positions_angstrom": [[2.643, 2.692, 12.935], [2.643, 10.378, 13.303], [2.643, 4.487, 10.858], [0.881, 1.837, 11.156], [0.881, 4.51, 13.755], [0.881, 2.43, 14.901], [0.881, 9.749, 11.605], [0.881, 3.639, 9.092], [2.643, 6.965, 10.398], [0.881, 7.347, 12.151], [2.643, 9.383, 9.851], [2.643, 3.973, 7.163], [2.643, 1.834, 8.148], [0.881, 6.354, 8.695], [2.643, 6.748, 21.146], [2.643, 4.033, 21.543], [2.643, 8.551, 19.082], [0.881, 5.9, 19.38], [0.881, 8.553, 22.09], [0.881, 6.415, 23.075], [0.881, 3.422, 19.84], [0.881, 7.695, 17.303], [2.643, 0.638, 18.633], [0.881, 1.005, 20.387], [2.643, 3.04, 18.087], [2.643, 7.957, 15.337], [2.643, 5.877, 16.483], [0.881, 0.01, 16.935]], "layer": [0, 0, 0, 0, 0, 0, 0, 0, 0, 0, 0, 0, 0, 0, 1, 1, 1, 1, 1, 1, 1, 1, 1, 1, 1, 1, 1, 1]}, "notes_on_the_results": {"warnings": ["The lack of a band gap may be false. Many crystals with a partly filled d shell owe theirs to opposed spins, ordered orbitals or a distortion, and none of those was sought."]}, "run_times": ["r²SCAN+rVV10 single points, 2 runs (14 atoms): 18 to 45 s each on 16 vCPUs (AMD EPYC).", "r²SCAN+rVV10 relaxation of the lattice in the DFT code, 2 runs (28 atoms): 810 to 1,502 s each on 16 vCPUs (AMD EPYC).", "r²SCAN+rVV10 relaxation, 3 runs (14 to 28 atoms): 75 to 979 s each on 16 vCPUs (AMD EPYC, Intel Xeon).", "r²SCAN+rVV10 single points, 162 runs (28 atoms): 74 to 972 s each on 16 vCPUs (AMD EPYC, Intel Xeon).", "r²SCAN+rVV10 band edges, 3 runs (14 to 28 atoms): 156 to 355 s each on 16 vCPUs (Intel Xeon).", "r²SCAN+rVV10 band edges, with no result as it passed its time limit: 28,804 s on 16 vCPUs (AMD EPYC)."]}